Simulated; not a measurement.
{"formula": "SrRh4Si4", "space_group": "P4_2/nmc", "property": "orbital make-up of the electronic states", "method": {"name": "r²SCAN, with Löwdin's projections of the states", "program": "our DFT code", "known_error": "In our tests on 61 crystals, our DFT code and VASP agreed within 0.05 eV on a centre and 1 point on a share nine times in ten, but another choice of orbitals often changes a share by 10 to 60% of itself, and typically moves a centre by 0.1 eV, or by 0.3 for an early metal's d and 0.7 for a metal's p."}, "notes": ["Our DFT code projects the states on free atoms' orbitals, made orthogonal by Löwdin's method, and our own script averages over energy, so counts and shares are approximate.", "A shell's centre is the mean energy of the middle 80% of its filled states, over all its element's atoms, and its marks are the means around their 10% and 90% points. Its count includes its share of the bonds, so a formally empty shell has one too.", "Energies are from the Fermi level, and states are counted down to −12 eV, or −17 for Si 3p. A shell may have gaps between its marks, so its centre is a mean and needn't be a level. Weight in a distant band can pull a mark far out, and the centre too.", "Densities of states are of both spins, and are converged to about 5%, except beside narrow peaks and in dips. Those at the Fermi level are averaged over about 0.1 eV, so beside a steep edge they take in its tail.", "The rest of the states lies in shells that aren't named, such as most elements' outer s, or in no orbital, as between the atoms. Most metals' empty p shells aren't projected on, so their neighbours' counts and shares take in part of that weight.", "The empty d shell of Sr is projected on for the shares, and not for the counts.", "The d shell of Sr is wide enough to take in part of the neighbours' states, so its weight at the Fermi level can be too high."], "structure": {"origin_choice": 2, "cell": {"a": 5.947, "c": 8.081}, "sites": [["Sr", "2a", 0.75, 0.25, 0.75], ["Rh", "8g", 0.25, 0.0109, 0.6227], ["Si", "8g", 0.25, 0.0502, 0.9206]], "relaxed_in": "r²SCAN", "starting_structure": "a calculated one from the Alexandria database"}, "values": {"filled_shells": {"Rh 4d": {"electrons_per_atom": 8.5, "centre_eV": -3.37, "lower_mark_eV": -5.8, "upper_mark_eV": -1.4}, "Si 3p": {"electrons_per_atom": 2.8, "centre_eV": -4.34, "lower_mark_eV": -7.4, "upper_mark_eV": -1.0}}, "states_at_the_fermi_level_per_eV_per_atom": 0.43, "mean_states_per_eV_per_atom_in_ranges_from_the_fermi_level": {"−1.5 to 0 eV": 0.44, "−0.3 to 0 eV": 0.38, "0 to 0.3 eV": 0.57, "0 to 1.5 eV": 0.38}, "shares_at_the_fermi_level_percent": {"Rh 4d": 50, "Si 3p": 30, "Sr 4d": 10, "the rest": 10}, "states_at_the_fermi_level_per_eV_per_atom_of_its_element": {"Sr 4d": 0.38, "Rh 4d": 0.49, "Si 3p": 0.29}}, "ground_state": {"method": "r²SCAN", "program": "our DFT code", "energy_above_hull_meV_per_atom": 96, "magnetic_order": "none"}, "notes_on_the_results": {"notes": ["Within 1.5 eV of the Fermi level the density of states, per eV and atom and averaged over about 0.1 eV, is highest (0.69) at +0.25 eV. It stays above half of that from −0.28 to +0.68 eV. Within 1.5 eV of the Fermi level it is lowest (0.15) at the lower end of that range."]}, "run_times": {"this_property": ["Our DFT code, r²SCAN single point with density of states, 2 runs (18 atoms, 180 k-points, 968-point k-mesh for the density of states): 15 to 48 s each on 16 vCPUs.", "Of these, the runs added for the analysis of the shells (methods run: r²SCAN) used 4.0 vCPU-minutes.", "Of these, the runs added for the analysis of the Fermi level (methods run: r²SCAN) used 13 vCPU-minutes.", "A calculation may also rest on runs that weren't added for it."]}}